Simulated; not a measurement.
{"formula": "GaN", "crystal": "GaN", "space_group": "P6_3mc", "property": "how much a point defect lowers the lattice thermal conductivity", "of": {"defect": "In on Ga's site", "site": "2b (0.3333, 0.6667, 0)", "charge": 0, "unpaired_electrons": 0, "guest's_distance_from_that_site_in_r²SCAN_Å": 0.0, "masses_amu": {"In": 114.8, "Ga": 69.7}, "1e20_per_cm3_as_percent_of_the_atoms": 0.11}, "series": ["Defects on Ga's site in GaN, at a charge of 0, as scatterers of heat", "In on Ga's site in GaN, at each charge, as a scatterer of heat", "In on Ga's site in different crystals, at a charge of 0, as a scatterer of heat"], "method": {"programs": "VASP 6.6.1 for the forces, phono3py 4.13 for three-phonon scattering and the Boltzmann equation, FourPhonon 1.3 for four-phonon scattering, and our own scripts for the sum over the three lowest branches, isotope scattering (by Tamura's formula), relaxations, force constants and T-matrix", "steps": ["The defect's spin and starting structure were taken from a separate search of ours in VASP, among several structures. By that search's energies in r²SCAN, set against HSE06's band edges, this is its stable charge for Fermi levels from 0 to 3.21 eV above the valence-band top, in a gap of 3.21 eV.", "It was relaxed in r²SCAN in supercells of 72 and 192 sites, and from r²SCAN's structure in HSE06 and in PBEsol in 72, each at that method's own lattice constants. Since one k-point can distort a defect in the small supercell, r²SCAN relaxed it there with 3 symmetric ones, and the force that one alone then leaves was taken out of the other two methods' relaxations. Its distances and stretching constants are given for the large supercell in r²SCAN, and for the small one in the other two.", "In each of those, force constants were calculated for the guest and its first neighbours, and for any far-moved or spin-bearing atoms and their neighbours, by moves of ±0.02 Å, with symmetry used for equivalent atoms. In r²SCAN's small supercell that was done for the nearest 18 atoms, out to about the second neighbours, and every method takes the outer ones' part from there. HSE06 and PBEsol take the change from the small supercell to the large one from r²SCAN. Further out, to about 9 Å, the change in the force constants comes from the defect's strain and the pure crystal's third-order constants.", "Each phonon's rate of scattering is the T-matrix's, which holds to all orders for one defect in an endless crystal (after Mingo and others, 2010). It's averaged over the defect's orientations, multiplied by the concentration, and added to the phonon's other rates. A rate that is given for a frequency is a weighted mean over the phonons within about 12% of it, each scaled to it as the fourth power (or within about 20% and as the square, for the pure crystal's). So near a sharp resonance it can be far from the rate at that very frequency. Mass and bonds interfere, so their separate parts don't add up to the whole. A resonance here is a frequency at which one scattering channel's phase shift rises through an odd multiple of π/2, where that channel scatters as strongly as it can. It may be sharp or very broad, and is counted only if the shift goes on by at least 0.1π before it falls back. The shifts are found with the crystal's spectrum smoothed over about 0.2% of its highest frequency, so a resonance that needs a sharper feature of that spectrum, such as a flat band's edge, isn't counted. In 200 tests on coarser grids of frequencies and wavevectors, 96% gave the same result within 3%. In the others the lowest resonance moved by up to 60%, or was found on only one grid.", "The pure crystal was relaxed in each method, at 0 K and with no thermal expansion. HSE06's was relaxed in r²SCAN with the hybrid's change in the forces and stress added, as found in a supercell of 72 atoms.", "Its harmonic force constants come from moving each atom by ±0.02 Å, in r²SCAN in a supercell of 192 atoms. HSE06's and PBEsol's are those, plus the method's own difference from r²SCAN in 72 atoms. Each supercell has one k-point, away from Γ, and a cutoff of 420 eV. The dipoles' long-range part has VASP's Born charges in PBEsol, and the electronic permittivity in r²SCAN from our DFT code. It's multiplied by 1.05 in HSE06 and 0.91 in PBEsol, as fitted to their distant force constants.", "Its third- and fourth-order constants were fitted to the forces in small, randomly shaken supercells, in r²SCAN and in PBEsol. HSE06 has no fit of its own. It takes r²SCAN's, with the third order multiplied by 0.99, the ratio of the two methods' cubic forces in one shaken supercell.", "The conductivity is the lattice's alone, with three-phonon, four-phonon and natural isotope scattering, and is a mean over directions unless one is named. Relaxation times were summed over a mesh of 10,935 wavevectors, except in the three lowest branches, which our own script summed over 6,000 distinct ones that crowd towards Γ. There the three- and four-phonon rates are interpolated, with the three-phonon ones near Γ calculated on meshes two and four times as fine. For longer waves than were calculated, both are taken to fall as the square of the frequency. What the full solution of the Boltzmann equation adds to the relaxation times' result was taken from a mesh of 2,025 wavevectors, and the tunnelling between branches was added."], "known_error": "This method missed our pass mark against measurements at 300 K. For 11 impurities that give few free carriers, r²SCAN's added thermal resistivity is typically off by a factor of 1.6, either way, where the mark was 1.5. The worst three are off by 2.5 to 3, and the conductivity itself typically by 22%. Of 21 pairs of their samples that differ clearly, 15 are in the right order. A twelfth impurity gave no result. The change in the force constants is cut off beyond the nearest atoms, in every method alike. Against r²SCAN's own forces for a frozen sound wave, on ten dopants, that put the bonds' part of the scattering off by about 10% in the middle of the acoustic band, and by a typical factor of 1.5 (2.7 at worst) at the lowest frequencies tested, either way. Against published calculations of 12 defects, r²SCAN's added resistivity is within 40% for nine. For three shallow dopants it's about two to four times smaller than theirs, which we haven't explained."}, "results": {"r²SCAN": {"mean_conductivity_at_300_K_W_per_m_K": {"pure": 236, "1e17 per cm³": 236, "1e18 per cm³": 234, "1e19 per cm³": 215, "1e20 per cm³": 144, "1e21 per cm³": 60.1}, "defects_per_cm3_that_lower_it_by": {"a tenth": 1.2e+19, "half": 1.9e+20}, "with_1e20_defects_per_cm3": {"fall_at_300_K_percent": 39, "added_thermal_resistivity_at_300_K_m_K_per_kW": 2.7, "conductivity_at_300_K_with_part_of_the_scattering_W_per_m_K": {"the change of mass alone": 168, "the change of the bonds alone": 195}, "other_conductivities_W_per_m_K": {"across c, at 300 K": {"pure": 234, "with_defects": 142}, "along c, at 300 K": {"pure": 241, "with_defects": 148}, "at 200 K": {"pure": 388, "with_defects": 209}, "at 400 K": {"pure": 169, "with_defects": 112}, "at 600 K": {"pure": 106, "with_defects": 78.0}, "with boundaries that limit free paths to 20 nm, at 300 K": {"pure": 21.3, "with_defects": 18.1}, "with boundaries that limit free paths to 100 nm, at 300 K": {"pure": 61.5, "with_defects": 43.0}, "with boundaries that limit free paths to 1000 nm, at 300 K": {"pure": 147, "with_defects": 85.6}}, "below_which_half_of_the_heat_is_carried_by_relaxation_times_at_300_K": {"frequency_THz": {"pure": 3.5}, "free_path_nm": {"pure": 350}}, "mean_scattering_rates_of_phonons_at_300_K_per_ns": {"1 THz": {"by_the_defects": 0.038, "by_their_mass_alone": 0.02, "by_their_bonds_alone": 0.014, "in_the_pure_crystal": 1.3}, "1.5 THz": {"by_the_defects": 0.25, "by_their_mass_alone": 0.11, "by_their_bonds_alone": 0.075, "in_the_pure_crystal": 2.2}, "2 THz": {"by_the_defects": 1.1, "by_their_mass_alone": 0.42, "by_their_bonds_alone": 0.27, "in_the_pure_crystal": 3.9}, "3 THz": {"by_the_defects": 22, "by_their_mass_alone": 3.8, "by_their_bonds_alone": 2.3, "in_the_pure_crystal": 12}, "4 THz": {"by_the_defects": 88, "by_their_mass_alone": 32, "by_their_bonds_alone": 25, "in_the_pure_crystal": 30}, "6 THz": {"by_the_defects": 27, "by_their_mass_alone": 19, "by_their_bonds_alone": 12, "in_the_pure_crystal": 27}}}, "lowest_resonance": {"frequency_THz": 3.8}, "the_guest's_neighbours": [{"to": "3 N", "distance_Å": 2.11, "stretching_constant_eV_per_Å2": 9.9}, {"to": "1 N", "distance_Å": 2.12, "stretching_constant_eV_per_Å2": 9.4}], "Ga's_neighbours_in_the_pure_crystal": [{"to": "4 N", "distance_Å": 1.95, "stretching_constant_eV_per_Å2": 8.2}], "principal_stiffnesses_against_moving_that_atom_alone_eV_per_Å2": {"In": [18.5, 19.5, 19.5], "Ga in the pure crystal": [18.7, 19.2, 19.2]}}, "HSE06": {"mean_conductivity_at_300_K_W_per_m_K": {"pure": 234, "1e17 per cm³": 234, "1e18 per cm³": 232, "1e19 per cm³": 215, "1e20 per cm³": 147, "1e21 per cm³": 63.7}, "defects_per_cm3_that_lower_it_by": {"a tenth": 1.3e+19, "half": 2.1e+20}, "with_1e20_defects_per_cm3": {"fall_at_300_K_percent": 37, "added_thermal_resistivity_at_300_K_m_K_per_kW": 2.5, "conductivity_at_300_K_with_part_of_the_scattering_W_per_m_K": {"the change of mass alone": 169, "the change of the bonds alone": 197}, "other_conductivities_W_per_m_K": {"across c, at 300 K": {"pure": 235, "with_defects": 147}, "along c, at 300 K": {"pure": 234, "with_defects": 149}, "at 200 K": {"pure": 390, "with_defects": 217}, "at 400 K": {"pure": 167, "with_defects": 113}, "at 600 K": {"pure": 104, "with_defects": 78.2}, "with boundaries that limit free paths to 20 nm, at 300 K": {"pure": 21.5, "with_defects": 18.4}, "with boundaries that limit free paths to 100 nm, at 300 K": {"pure": 60.9, "with_defects": 43.1}, "with boundaries that limit free paths to 1000 nm, at 300 K": {"pure": 144, "with_defects": 85.5}}, "below_which_half_of_the_heat_is_carried_by_relaxation_times_at_300_K": {"frequency_THz": {"pure": 3.4}, "free_path_nm": {"pure": 370}}, "mean_scattering_rates_of_phonons_at_300_K_per_ns": {"1 THz": {"by_the_defects": 0.035, "by_their_mass_alone": 0.019, "by_their_bonds_alone": 0.012, "in_the_pure_crystal": 1.2}, "1.5 THz": {"by_the_defects": 0.22, "by_their_mass_alone": 0.11, "by_their_bonds_alone": 0.064, "in_the_pure_crystal": 2.1}, "2 THz": {"by_the_defects": 0.97, "by_their_mass_alone": 0.4, "by_their_bonds_alone": 0.23, "in_the_pure_crystal": 3.9}, "3 THz": {"by_the_defects": 17, "by_their_mass_alone": 3.6, "by_their_bonds_alone": 1.8, "in_the_pure_crystal": 12}, "4 THz": {"by_the_defects": 94, "by_their_mass_alone": 30, "by_their_bonds_alone": 18, "in_the_pure_crystal": 30}, "6 THz": {"by_the_defects": 28, "by_their_mass_alone": 20, "by_their_bonds_alone": 12, "in_the_pure_crystal": 29}}}, "lowest_resonance": {"frequency_THz": 3.9}, "the_guest's_neighbours": [{"to": "3 N", "distance_Å": 2.09, "stretching_constant_eV_per_Å2": 10.4}, {"to": "1 N", "distance_Å": 2.11, "stretching_constant_eV_per_Å2": 9.5}], "Ga's_neighbours_in_the_pure_crystal": [{"to": "3 N", "distance_Å": 1.94, "stretching_constant_eV_per_Å2": 8.1}, {"to": "1 N", "distance_Å": 1.95, "stretching_constant_eV_per_Å2": 7.6}], "principal_stiffnesses_against_moving_that_atom_alone_eV_per_Å2": {"In": [18.9, 20.0, 20.0], "Ga in the pure crystal": [18.4, 19.4, 19.4]}}, "PBEsol": {"mean_conductivity_at_300_K_W_per_m_K": {"pure": 221, "1e17 per cm³": 221, "1e18 per cm³": 219, "1e19 per cm³": 203, "1e20 per cm³": 139, "1e21 per cm³": 59.2}, "defects_per_cm3_that_lower_it_by": {"a tenth": 1.3e+19, "half": 2.1e+20}, "with_1e20_defects_per_cm3": {"fall_at_300_K_percent": 37, "added_thermal_resistivity_at_300_K_m_K_per_kW": 2.7, "conductivity_at_300_K_with_part_of_the_scattering_W_per_m_K": {"the change of mass alone": 160, "the change of the bonds alone": 186}, "other_conductivities_W_per_m_K": {"across c, at 300 K": {"pure": 220, "with_defects": 137}, "along c, at 300 K": {"pure": 223, "with_defects": 142}, "at 200 K": {"pure": 367, "with_defects": 204}, "at 400 K": {"pure": 157, "with_defects": 107}, "at 600 K": {"pure": 97.0, "with_defects": 73.3}, "with boundaries that limit free paths to 20 nm, at 300 K": {"pure": 20.6, "with_defects": 17.6}, "with boundaries that limit free paths to 100 nm, at 300 K": {"pure": 58.6, "with_defects": 41.6}, "with boundaries that limit free paths to 1000 nm, at 300 K": {"pure": 138, "with_defects": 82.5}}, "below_which_half_of_the_heat_is_carried_by_relaxation_times_at_300_K": {"frequency_THz": {"pure": 3.4}, "free_path_nm": {"pure": 350}}, "mean_scattering_rates_of_phonons_at_300_K_per_ns": {"1 THz": {"by_the_defects": 0.04, "by_their_mass_alone": 0.022, "by_their_bonds_alone": 0.014, "in_the_pure_crystal": 1.3}, "1.5 THz": {"by_the_defects": 0.26, "by_their_mass_alone": 0.12, "by_their_bonds_alone": 0.074, "in_the_pure_crystal": 2.4}, "2 THz": {"by_the_defects": 1.2, "by_their_mass_alone": 0.46, "by_their_bonds_alone": 0.27, "in_the_pure_crystal": 4.1}, "3 THz": {"by_the_defects": 27, "by_their_mass_alone": 4.5, "by_their_bonds_alone": 2.4, "in_the_pure_crystal": 13}, "4 THz": {"by_the_defects": 71, "by_their_mass_alone": 35, "by_their_bonds_alone": 26, "in_the_pure_crystal": 33}, "6 THz": {"by_the_defects": 24, "by_their_mass_alone": 18, "by_their_bonds_alone": 9.5, "in_the_pure_crystal": 29}}}, "lowest_resonance": {"frequency_THz": 3.7}, "the_guest's_neighbours": [{"to": "3 N", "distance_Å": 2.1, "stretching_constant_eV_per_Å2": 10.0}, {"to": "1 N", "distance_Å": 2.11, "stretching_constant_eV_per_Å2": 9.1}], "Ga's_neighbours_in_the_pure_crystal": [{"to": "4 N", "distance_Å": 1.95, "stretching_constant_eV_per_Å2": 7.9}], "principal_stiffnesses_against_moving_that_atom_alone_eV_per_Å2": {"In": [17.9, 18.8, 18.8], "Ga in the pure crystal": [17.7, 18.4, 18.4]}}}, "agreement": "At 300 K, 1e20 of these defects per cm³ lower the mean conductivity by 39% in r²SCAN, 37% in HSE06 and 37% in PBEsol. So the methods agree closely on the added resistivity, whose largest value is 1.07 times the smallest. Beside that of the Ga that it replaces, the guest's mean stiffness is 1% higher in r²SCAN, 3% higher in HSE06 and 2% higher in PBEsol. In every method the change of mass alone scatters more than that of the bonds. The lowest resonance is at 3.8 THz in r²SCAN, 3.9 THz in HSE06 and 3.7 THz in PBEsol.", "structure": {"host": {"cell_in_Å": {"r²SCAN": {"a": 3.189, "c": 5.193}, "HSE06": {"a": 3.184, "c": 5.18}, "PBEsol": {"a": 3.181, "c": 5.182}}, "sites_in_r²SCAN": [["Ga", "2b", 0.3333, 0.6667, 0.0], ["N", "2b", 0.3333, 0.6667, 0.3768]], "starting_structure": "a calculated one from the Materials Project"}, "the_guest's_place_in_r²SCAN_as_fractions_of_the_cell": [0.334, 0.667, 0.999], "nearby_atoms_in_r²SCAN_in_Å_from_the_guest_with_x_along_a_and_y_in_the_plane_of_a_and_b": [["In", 0.0, 0.0, 0.0], ["N", 1.72, -1.0, -0.69], ["N", 0.0, 1.99, -0.69], ["N", -1.72, -1.0, -0.69], ["N", 0.0, 0.0, 2.12], ["N", 0.0, 0.0, -3.21], ["Ga", 1.62, -0.94, -2.62], ["Ga", 0.0, 1.87, -2.62], ["Ga", 3.22, -0.01, 0.0], ["Ga", 1.61, 2.8, 0.0], ["Ga", -1.62, -0.94, -2.62], ["Ga", 1.61, -0.93, 2.64], ["Ga", -1.61, 2.8, 0.0], ["Ga", 0.0, 1.86, 2.64], ["Ga", 1.62, -2.79, 0.0], ["Ga", -3.23, -0.01, 0.0], ["Ga", -1.61, -0.93, 2.64], ["Ga", -1.62, -2.79, 0.0]]}, "notes": {"on all the methods": ["These values are for this defect alone, spread at random, with no clusters or precipitates. The higher concentrations may be far more than the crystal can dissolve.", "Spin–orbit coupling is left out.", "In r²SCAN, the added resistivity at 1e20 per cm³ changes by 1.5% without the finest mesh of wavevectors, by relaxation times, and by under 0.1% if the second neighbours' own force constants come from the strain alone.", "The pure crystal's own force constants and scattering rates were calculated once beforehand, in 599 core-hours, which the runs below leave out."]}, "run_times": ["r²SCAN relaxation in VASP, 2 runs (72 to 192 atoms): 915 to 2,135 s each on 32 vCPUs (AMD EPYC, Intel Xeon).", "r²SCAN relaxation in VASP (72 atoms): 139 s on 16 vCPUs (AMD EPYC).", "r²SCAN force constants in VASP, 2 runs (72 atoms): 1,717 to 2,765 s each on 16 vCPUs (AMD EPYC, Intel Xeon).", "the change in the force constants, and the supercell's stability, 4 runs: 1 to 2 s each on 4 vCPUs (AMD EPYC, Intel Xeon).", "r²SCAN force constants in VASP, 3 runs (192 atoms): 2,356 to 3,711 s each on 32 vCPUs (AMD EPYC, Intel Xeon).", "the T-matrix, and the Boltzmann equation in phono3py, 3 runs: 191 to 267 s each on 16 vCPUs (AMD EPYC).", "the scattering's phase shifts, for any resonances, 3 runs: 68 to 77 s each on 16 vCPUs (Intel Xeon).", "HSE06 relaxation in VASP (72 atoms): 533 s on 32 vCPUs (Intel Xeon).", "HSE06 force constants in VASP, 3 runs (72 atoms): 1,608 to 1,842 s each on 32 vCPUs (AMD EPYC).", "PBEsol relaxation in VASP (72 atoms): 144 s on 16 vCPUs (AMD EPYC).", "PBEsol force constants in VASP (72 atoms): 876 s on 16 vCPUs (Intel Xeon)."]}